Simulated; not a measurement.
{"formula": "Sr2LaZn3", "space_group": "Cmmm", "property": "Bader charges", "method": {"name": "r²SCAN, with Bader's analysis of the density", "program": "our DFT code", "known_error": "In our tests on over 100 crystals, our DFT code's and VASP's mean charges of an element differed by 0.01 e in the median, and by about 0.3 e at most, in perchlorates, where our DFT code's match a calculation with all the electrons."}, "notes": ["Sites are numbered by element in the order of the structure's list, and are given only where an element's atoms differ by 0.05 e or more.", "A Bader charge is not an oxidation state: in a salt it's usually smaller, and in an alloy it also counts how the atoms share the space.", "Our own script averages the atoms' charges, and gives any maximum of the density on a bond between two like atoms of a non-metal or metalloid to those atoms.", "Electrons between the atoms, as in an electride, count as an atom's unless the density has a maximum there."], "values": {"mean_charges_e": {"Sr": 1.24, "La": 1.15, "Zn": -1.21}, "charges_of_unlike_sites_e": {"Zn1": -1.25, "Zn2": -1.19}, "mean_basin_volumes_Å3": {"Sr": 21.8, "La": 26.4, "Zn": 33.2}}, "structure": {"cell": {"a": 5.449, "b": 16.36, "c": 7.609}, "sites": [["Sr", "2a", 0, 0, 0], ["Sr", "2d", 0, 0, 0.5], ["Sr", "4i", 0, 0.3327, 0], ["La", "4j", 0, 0.3371, 0.5], ["Zn", "4l", 0, 0.5, 0.2613], ["Zn", "8n", 0, 0.1725, 0.2745]], "relaxed_in": "r²SCAN", "starting_structure": "a calculated one from the Alexandria database"}, "ground_state": {"method": "r²SCAN", "program": "our DFT code", "energy_above_hull_meV_per_atom": 41, "magnetic_order": "none"}, "run_times": {"this_property": ["Our DFT code, r²SCAN single point with Bader charges (12 atoms, 270 k-points): 16 s on 16 vCPUs (AMD EPYC)."]}}